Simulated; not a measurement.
{"formula": "YCo3Ga2", "space_group": "Cmmm", "property": "magnetic moments under pressure", "method": {"name": "r²SCAN, from cells of slightly less and more volume with the shape and atoms relaxed, at 0 K", "program": "dft", "known_error": "In our tests of r²SCAN on three strongly magnetic metals, the net moment's fall with pressure was within 12% of the measured one in two of them, but three times too small in YFe₂, and in 29 crystals whose d ln m/d ln V was 1 or more, another meta-GGA found no magnetic order in half, and typically differed by a factor of two in the rest."}, "notes": ["The remaining notes are on the crystal's structure and ground state.", "r²SCAN puts the magnetic metals Cr, Fe and Co too low in energy beside many of their compounds, so one that has been made can seem unstable, most of all where that element is among its competing phases.", "r²SCAN can give a metal moments that are too large, or that the real one lacks, and can choose the wrong order."], "caution": "The crystal's structure or ground state is in some doubt; see the notes after the results.", "structure": {"cell": {"a": 5.06, "b": 9.373, "c": 3.79}, "sites": [["Y", "2a", 0, 0, 0], ["Co", "2c", 0.5, 0, 0.5], ["Co", "4f", 0.25, 0.25, 0.5], ["Ga", "4i", 0, 0.3365, 0]], "relaxed_in": "r²SCAN", "starting_structure": "a calculated one from the Alexandria database"}, "values": {"log_moment_slope_with_log_volume": 1.83, "hydrostatic_bulk_modulus_GPa": 115}, "ground_state": {"method": "r²SCAN", "program": "dft", "energy_above_hull_meV_per_atom": 94, "magnetic_order": "antiferromagnetic"}, "notes_on_the_results": {"notes": ["With 2% less and more volume (steps of 0.02 in ln V), and the shape and atoms relaxed, in the same magnetic order, the pressure changes by +2.40 and −2.20 GPa, which is a bulk modulus of 115 GPa. Each 1% of volume changes a by 0.31%, b by 0.44% and c by 0.25%.", "The integral of the spin density's size, which is 0.88 μB per atom, changes by −3.80% when squeezed and by +3.53% when stretched, so d ln m/d ln V is 1.83.", "The remaining notes are on the crystal's structure and ground state.", "The crystal's relaxation began in space group P6/mmm with 6 atoms in the primitive cell, and didn't keep that symmetry.", "Another structure of this formula, one built by analogy with a form of TbCo₃Ga₂, in space group P-62m, lies 40 meV per atom below the crystal.", "Another structure of this formula, a measured one (COD 1524384) in space group P6/mmm, lies 19 meV per atom below the crystal.", "Against the structure on which the magnetic orders were first compared, the lowest one's relaxation strains the crystal by up to 3.8%."]}, "run_times": {"this_property": ["r²SCAN relaxation in a fixed cell, 6 runs (12 atoms, 480 k-points, spin-polarised): from 42 s (1 step) to 81 s (3 steps) on 16 vCPUs (Intel Xeon), summing to 5.8 min."]}}